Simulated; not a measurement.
{"formula": "PdS", "space_group": "P4_2/m", "property": "vacancy", "of": {"defect": "S vacancy", "charge": 0}, "method": {"name": "r²SCAN supercell, relaxed in a fixed cell", "program": "dft", "known_error": "In 25 pure metals the vacancy's energy was 0.3 eV from the measured one on average and up to 1.1 eV off, and five vacancies other than O's in compounds with a gap were 0.2 to 1.1 eV too low; no alloy or metallic compound was checked, and of magnetic compounds only two oxides, whose O vacancies were 0.3 and 0.9 eV too high."}, "notes": ["It is in a supercell of 64 atoms that repeats every 11.3 Å.", "In the compound the chemical potential of S is at most its element's, and wherever it is lower, the vacancy costs less by as much.", "This functional tends to spread electrons that may really be localised, with a distortion and a deep level, and no starting structure was made to localise one.", "Only the neutral defect was calculated, though in a crystal with a gap a charged one may cost less."], "caution": "Some of these results are doubtful; see the notes after them.", "structure": {"cell": {"a": 6.474, "c": 6.636}, "sites": [["Pd", "2c", 0, 0.5, 0], ["Pd", "2e", 0, 0, 0.25], ["Pd", "4j", 0.4681, 0.2573, 0], ["S", "8k", 0.193, 0.3079, 0.2287]], "relaxed_in": "r²SCAN", "starting_structure": "a measured one from the Crystallography Open Database"}, "values": {"formation_energy_with_its_atom_put_in_its_element_eV": 2.76, "the_same_with_no_atom_moved_eV": 2.84, "element_as": "orthorhombic S₈ (space group Fddd)", "change_of_net_moment_muB": 0.0}, "ground_state": {"method": "r²SCAN", "program": "dft", "energy_above_hull_meV_per_atom": 0, "magnetic_order": "none"}, "notes_on_the_results": {"notes": ["In the unrelaxed cell, electrons or holes crowd the bands, for which our own rough estimate has taken 0.31 eV off. Without such corrections, relaxing gains 0.17 eV.", "Relaxing moves the nearest atoms: 4 Pd by 0.05 to 0.17 Å inwards.", "The crystal's gap in r²SCAN is 0.17 eV, and the vacancy leaves 2.0 electrons in the conduction band or near it. Electrons or holes crowd the band of so small a cell, and an estimate of that, 0.20 eV, has been taken off the energy. Even so, the vacancy's energy can lie 0.5 eV from a lone one's.", "A learned potential (PET-OMat) gave DFT its first guess. It also pushed the atoms around this vacancy to look for other minima, and the lowest that it reached in that way led DFT to the same energy as another starting structure.", "The remaining notes are on the crystal's structure and ground state.", "In r²SCAN, a gap as narrow as this crystal's is often half the real one, or less."]}, "run_times": {"this_property": ["The learned potential PET-OMat, relaxations of a supercell with a vacancy (63 atoms, 1 defect position): 29 s on 16 vCPUs (Intel Xeon).", "r²SCAN relaxation in a fixed cell, 3 runs (2×2×2 k-mesh): from 26 s (63 atoms, 4 steps) to 59 s (63 atoms, 9 steps) on 16 vCPUs (AMD EPYC), summing to 2.1 min.", "r²SCAN single point, 6 runs (63 atoms): from 26 s (2×2×2 k-mesh) to 75 s (2×2×2 k-mesh, spin-polarised) on 16 vCPUs (AMD EPYC), summing to 5.4 min.", "r²SCAN single point (16 atoms, 32 k-points): 7 s on 4 vCPUs (Intel Xeon Platinum 8488C).", "Together these used 2.1 vCPU-hours.", "Its runs, timed or not, include those on the perfect crystal, but not any shared ones behind its element's energy."]}}